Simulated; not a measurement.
{"film": "amorphous In–Ga oxide (In:Ga = 1:5)", "defect": "one added H", "series": "Added H atoms in amorphous In–Ga oxide (In:Ga = 1:5), from site to site", "method": "Plane-wave PAW DFT in our DFT code, at the one k-point (¼, ¼, ¼) and at the film's own fixed lattice. r²SCAN found the structures, with the middle of a smooth cutoff at 330 eV in the searches and then at 540 eV. HSE06, DD-PBE0 and HISS are single points at those structures, at 510 eV. DD-PBE0 has 1/ε∞ = 0.298 of exact exchange, by the film's calculated ε∞, and HISS is a double range-separated hybrid. An even number of electrons was relaxed without spin, and then tested for a lower magnetic state in r²SCAN, but in the hybrids only at saddles with a narrow gap. \"HSE06, relaxed\" is no single point, but has each structure converged again in HSE06. At each charge DFT relaxed starting structures about the site, and for a full shell that stayed there a learned potential proposed more. The lowest form at the site was taken, which needn't be the lowest in the cell. Where hops were searched, it then settled, step by step, into any lower minimum that it reaches with its electrons kept, either over less than 0.2 eV or, if that minimum is no hop away, by a way no higher than its lowest hop. Values are for the settled form unless they say otherwise. H was searched throughout one sphere, of radius 3.5 Å about an O, so its forms lie at different places. At +1 it's a hydroxyl. At −1 it was searched as H⁻ on metal, and separately as a hydroxyl beside two electrons that metals trap within 4.2 Å of the H, and a level takes the lower of those in each method unless it says otherwise. That second search mostly began by drawing two metals together as the O between them made way. It had no learned potential, hops or settling, so how fast its form arises is unknown, and charge 0 wasn't started from it. A formation energy has the Fermi level at the conduction edge, counts O from ½O₂ and H from ½H₂ at rest, and has Kumagai and Oba's correction for a charge's images. A level (q/q′) is the Fermi level at which those charges tie. Levels are counted from the same method's conduction edge in the perfect cell, with its atoms at rest, so a negative one is in the gap and a positive one in the band. That edge is at Γ, from a 2×2×2 mesh. Electrons that spread over more than a quarter of the atoms are the band's, and give no value. Atoms' shares and charges, lengths and harmonic wavenumbers are r²SCAN's. A free energy adds the ideal gas and three modes for each atom that comes or goes, and no other change in the film's vibrations or edges. To see whether the glass itself had relaxed, each full shell's form was undone, with any missing O put back in the best of up to 25 holes. A form one hop away wasn't, and may include such a gain. It's the end of one of the lowest few hops, and others may end lower. In, Ga and Zn count as bonded to O within 2.65, 2.35 and 2.5 Å, and to H within 2.45, 2.2 and 2.25. A bond to O is broken or made if it passes that by 0.15 Å on both sides. Coordinates are in Å from the O, the vacant site, the H or the middle of two H.", "film's_making": "The film is modelled by 8 cubic, periodic and stoichiometric cells of 180 atoms, with no surface and no hydrogen of their own. A learned potential cooled each from a melt, at 10 K/ps from 1,900 to 700 K, at no pressure. r²SCAN relaxed the cells to zero pressure, though a cube keeps a shear stress of about 1 GPa, and aged them: it put a vacancy (neutral, and +2) or a proton at each O, or a hydride beside each metal atom, relaxed, undid that and relaxed again, and kept any form that was over 0.04 eV lower with no O–O or metal–metal bond. A wider search can still find lower ones. A sputtered or ALD film isn't made so, and its structure may differ.", "known_errors": "At 34 sites r²SCAN's search was repeated with twice the effort and another seed. Of their 60 forms, 49 kept their energy within 0.05 eV. Seven came out lower, by up to 0.4 eV (about 30% of r²SCAN's gap), and four higher, by up to 0.75. Forms in five compositions were relaxed again in cells eight times as large, in r²SCAN at the lower cutoff and with no new search. Some bare vacancies then gave their electrons to the band, and fell by 0.4 to 1.5 eV (30% of r²SCAN's gap or more), so the small cell can hold forms that a film wouldn't. They were all three neutral ones whose filled level lay within 0.3 eV of the conduction edge, three of 13 from there to 0.7, and seven of nine at +1 within 0.6, but none of 13 deeper forms. With electrons kept at the defect, 39 levels moved by 0.05 eV (root mean square; 4% of that gap), and 81 formation energies by 0.06, but 20 others, in which more than five atoms move over 0.5 Å, by 0.18 (15%). At the same structures, 16 r²SCAN levels differed in VASP by 0.04 eV, and 40 formation energies by 0.07 (root mean squares; 3 and 5% of the gap). From each method's conduction edge, 29 levels lay on average 0.57 eV higher in r²SCAN than in the RPA with G₀W₀'s edge, and 0.40 higher in HSE06 (19 and 14% of G₀W₀'s gap). DD-PBE0's and HISS's differed from the RPA's by 2 and 5% of it (root mean squares), though their gaps are 17% wider. Those tests were made before the hydroxyl was searched at −1. With about twice the starts its energy stayed within 0.05 eV at 17 of 24 sites, fell at six, by up to 0.3 eV (about 25% of r²SCAN's gap), and rose at one, by 0.4. A site then also starts from the whole cell's other minima, which lowered about one in eight, by a median of 0.3 eV and up to 1.2. Others may be missed by as much. In cells eight times as large, 20 forms with two electrons trapped beside one H were relaxed again too. Five of the nine whose filled level lay over r²SCAN's conduction edge or within 0.3 eV of it gave them to the band, but none of 11 deeper ones. With their electrons kept, their levels moved by 0.05 eV (root mean square; 3% of r²SCAN's gap). With the hydroxyl, 13 r²SCAN levels differed in VASP by 0.02 eV (2% of the gap), and 11 lay on average 0.57 eV over the RPA's, HSE06's 0.36 over, DD-PBE0's 0.04 under and HISS's 0.06 over (19, 12, 1 and 2% of G₀W₀'s gap). The correction for images puts its whole charge at the H, which by a model of two point charges lowers its level by about 0.02 eV.", "lab_check": "We found no measured thermodynamic level or formation energy of this defect in an amorphous film, so those and their trends with composition are unchecked. r²SCAN and HSE06 make H a shallow donor in crystalline ZnO, In₂O₃ and β-Ga₂O₃, as H or muonium is observed to be, while DD-PBE0 and HISS put its (+1/−1) level 0.3 eV under β-Ga₂O₃'s conduction edge. In dense amorphous InGaZnO₄ each method makes the lowest H⁺ stabler than the lowest H⁻ up to the conduction edge, in all eight cells, and in HSE06 no neutral atom was stable at any of 58 sites, as measured carriers and muons imply. A hydroxyl beside two trapped electrons, which was searched after that check, is stabler than the cell's lowest H⁺ at the edge in one of them in DD-PBE0 and HISS, and in none in r²SCAN or HSE06. With no bar set, H⁻'s filled level there (at the 50 or so sites where it stood out from the valence band) was on average 27% shallower in HSE06 than a measured state that grows with H but may be OH's, and 3 to 6% deeper in HISS and DD-PBE0. Five of hydrogen's harmonic wavenumbers in crystalline ZnO and In₂O₃ were 5.3% from measured ones in r²SCAN (root mean square, with the stretches' anharmonicity taken out), which just misses our bar of 5%. HSE06's gap of amorphous InGaZnO₄ is 21% under measured ones, and DD-PBE0's and HISS's are 8 to 9% over.", "cell": {"atoms": "In12 Ga60 O108", "side_Å": 13.06, "film's_density_g/cm³": 5.5}, "site": "cell 4, site 106, an O that was chosen at random, apart from its cell's others", "cell's_gap_eV": {"r²SCAN": 2.01, "HSE06": 3.14, "DD-PBE0": 4.34, "HISS": 4.18, "HSE06, relaxed": 3.17}, "calculated_static_permittivity_in_the_correction": 11.8, "charges": [{"charge": "+1", "starting_structures": "64, of which 18 went to another place or bonding", "hydrogen_is": "a hydroxyl", "hydrogen": [{"nearest_O_Å": 0.974, "next_O_Å": 2.07, "between_those_O_Å": 3.03, "nearest_O's_metals": "Ga at 1.89 Å (4 O), Ga at 2.03 Å (6 O)", "Bader_charge_e": 0.59}], "from_the_chosen_site_Å": 2.5, "film's_change": {"furthest_move": "O by 0.59 Å", "move_over_0.5_Å": "1 O", "bonds_broken": "2 Ga–O"}, "atoms_within_3.5_Å_xyz": "H 0.00 0.00 0.00; O 0.80 0.27 0.49; O -1.91 -0.21 -0.78; Ga 2.09 -0.63 -0.55; Ga -2.16 -0.48 1.09; Ga 0.45 2.16 1.14; O -1.79 1.45 1.11; O 1.38 -0.10 -2.24; O -0.14 2.56 -0.61; Ga -1.84 1.71 -1.00; O -0.81 -0.98 2.46; O 1.85 -2.38 -0.43; Ga 0.83 -0.32 3.03; O -2.16 -2.34 0.74; O 0.63 1.55 2.93; In 0.75 1.90 -2.71; O -1.27 1.49 -2.82", "H's_wavenumbers_cm⁻¹": [3563, 1156, 708], "formation_energy_eV": {"r²SCAN": -0.26, "HSE06": -0.03, "DD-PBE0": 0.46, "HISS": 0.34, "HSE06, relaxed": 0.02}, "of_which_the_images'_correction_in_r²SCAN_eV": 0.11, "a_lower_form_one_hop_away": {"hop": "the proton moves to another O", "barrier_in_r²SCAN_eV": 0.28, "formation_energy_eV": {"r²SCAN": -0.43, "HSE06": -0.22, "DD-PBE0": 0.26, "HISS": 0.11, "HSE06, relaxed": -0.18}}, "to_add_for_a_free_energy_eV": {"for its H, against 0.05 bar of H₂": {"250 °C": 0.58}}}, {"charge": "0", "searched_without": "any start from the hydroxyl beside trapped electrons, which with one electron may be a form too, and the lowest", "starting_structures": "2, of which 1 gave electrons to the conduction band", "hydrogen_is": "H on metal", "hydrogen": [{"nearest_O_Å": 1.927, "its_metals": "Ga at 2.13 Å (4 O), Ga at 2.17 Å (4 O)", "Bader_charge_e": -0.07}], "from_the_chosen_site_Å": 2.22, "film's_change": {"furthest_move": "O by 0.54 Å", "move_over_0.5_Å": "2 O", "bonds_broken": "1 Ga–O"}, "formation_energy_eV": {"r²SCAN": 2.36, "HSE06": 2.53, "DD-PBE0": 2.53, "HISS": 2.55}}, {"charge": "−1", "searched_as": "H⁻ on metal", "starting_structures": "45, of which 9 went to another place or bonding and 6 gave electrons to the conduction band", "hydrogen_is": "H on metal", "hydrogen": [{"nearest_O_Å": 2.305, "its_metals": "Ga at 1.71 Å (4 O), Ga at 1.76 Å (4 O)", "Bader_charge_e": -0.48}], "from_the_chosen_site_Å": 2.33, "film's_change": {"furthest_move": "O by 0.60 Å", "move_over_0.5_Å": "4 O", "bonds_broken": "1 In–O and 1 Ga–O"}, "atoms_within_3.5_Å_xyz": "H 0.00 0.00 0.00; Ga 1.51 0.77 0.21; Ga 0.14 -1.28 1.21; O 0.25 2.02 1.07; O 0.12 -2.42 -0.25; O 1.68 -0.39 1.74; O 2.11 -0.46 -1.20; O -1.80 -1.31 1.30; O -2.30 1.18 -0.35; Ga -1.00 2.51 -0.16; O 0.08 2.66 -1.63; Ga -3.02 0.08 0.96; Ga 1.79 -2.41 -1.22; In -1.88 -2.56 -0.87; O -2.20 -1.14 -2.37; O 2.90 1.90 -0.21", "H's_wavenumbers_cm⁻¹": [1480, 1278, 925], "highest_filled_Kohn–Sham_level_with_over_8%_on_H,_where_near_or_over_the_valence_edge_eV": {"r²SCAN": -1.67, "HSE06": -2.64, "DD-PBE0": -3.78, "HISS": -3.5, "HSE06, relaxed": -2.69}, "formation_energy_eV": {"r²SCAN": 1.1, "HSE06": 0.91, "DD-PBE0": 0.38, "HISS": 0.47, "HSE06, relaxed": 0.86}, "of_which_the_images'_correction_in_r²SCAN_eV": 0.13, "a_lower_form_one_hop_away": {"hop": "H moves among the metals", "barrier_in_r²SCAN_eV": 0.72, "formation_energy_eV": {"r²SCAN": 0.18, "HSE06": -0.01, "DD-PBE0": -0.52, "HISS": -0.43}}, "to_add_for_a_free_energy_eV": {"for its H, against 0.05 bar of H₂": {"100 °C": 0.35}}}, {"charge": "−1", "searched_as": "a hydroxyl beside two trapped electrons", "starting_structures": "88, of which 16 gave electrons to the conduction band, 26 went to another place or bonding and 4 trapped their charge elsewhere in the film", "hydrogen_is": "a hydroxyl", "hydrogen": [{"nearest_O_Å": 0.986, "next_O_Å": 1.8, "between_those_O_Å": 2.74, "nearest_O's_metals": "Ga at 1.91 Å (5 O), Ga at 1.96 Å (5 O)", "Bader_charge_e": 0.62}], "trapped_electrons": {"of_the_highest_filled_level": "Ga with 3 O has 22% (and gains 0.69 e), Ga with 4 O has 20% (and gains 0.57 e)", "closest_of_those_metals": "Ga–Ga at 2.54 Å, against 3.43 in the perfect film"}, "from_the_chosen_site_Å": 3.5, "film's_change": {"furthest_move": "O by 2.55 Å", "move_over_0.5_Å": "4 O and 4 Ga", "bonds_broken": "1 In–O and 6 Ga–O", "bonds_made": "1 In–O and 4 Ga–O"}, "atoms_within_3.5_Å_xyz": "H 0.00 0.00 0.00; O 0.48 0.11 -0.86; O -1.42 -0.22 1.09; Ga 2.22 0.84 -0.58; O 1.76 0.84 1.48; O 0.85 -2.23 0.57; Ga -0.81 0.53 -2.27; Ga -0.58 -2.34 -0.81; O -0.84 2.49 0.55; Ga -2.33 1.35 0.37; Ga 0.45 2.13 1.83; O -1.07 -1.37 -2.37; O -2.44 0.88 -1.44; Ga -1.68 0.34 2.84; O 1.91 2.69 -0.45; Ga -2.51 -2.12 0.83; Ga 0.31 -2.56 2.27; O -0.42 2.54 -2.29", "H's_wavenumbers_cm⁻¹": [3303, 1156, 895], "trapped_electrons'_Kohn–Sham_level_eV": {"r²SCAN": -1.07, "HSE06": -1.77, "DD-PBE0": -2.83, "HISS": -2.42, "HSE06, relaxed": -1.8}, "formation_energy_eV": {"r²SCAN": 0.62, "HSE06": 0.37, "DD-PBE0": -0.11, "HISS": 0.06, "HSE06, relaxed": 0.36}, "of_which_the_images'_correction_in_r²SCAN_eV": 0.08, "relaxed_at_+1,_in_r²SCAN_at_the_lower_cutoff": {"over_the_form_given_at_+1_eV": 0.34, "film's_furthest_atom_from_its_first_place_Å": 2.38}}], "level_(+1/−1)_from_the_conduction_edge_eV": {"r²SCAN": 0.44, "HSE06": 0.2, "DD-PBE0": -0.29, "HISS": -0.14, "HSE06, relaxed": 0.17}, "that_level_with_each_form_at_−1_eV": {"searched as H⁻ on metal": {"r²SCAN": 0.68, "HSE06": 0.47, "DD-PBE0": -0.04, "HISS": 0.07, "HSE06, relaxed": 0.42}, "searched as a hydroxyl beside two trapped electrons": {"r²SCAN": 0.44, "HSE06": 0.2, "DD-PBE0": -0.29, "HISS": -0.14, "HSE06, relaxed": 0.17}}, "that_level_with_the_lower_forms_one_hop_away_eV": {"r²SCAN": 0.3, "HSE06": 0.1, "DD-PBE0": -0.39, "HISS": -0.27}, "stable_charge_at_the_conduction_edge,_before_any_hop": {"r²SCAN": "+1", "HSE06": "+1", "DD-PBE0": "−1", "HISS": "−1", "HSE06, relaxed": "+1"}, "those_methods_agree_on_it": false, "repeats": [{"method": "Exact exchange with RPA correlation in our DFT code, on r²SCAN's orbitals, with a screening cutoff of 200 eV and at the same k-point and structures. The program warns of so coarse a mesh, but in one InGaZnO₄ cell a 2×2×2 one moved a level and two barriers by under 0.01 eV (about 1% of a barrier). The gap and the edge are G₀W₀'s, on r²SCAN, with a 2×2×2 mesh and a screening cutoff of 100 eV, and the images' correction is r²SCAN's.", "cell's_gap_eV": 3.79, "level_(+1/−1)_with_the_first_form_at_−1,_from_the_conduction_edge_eV": -0.05}], "notes": ["At charge 0, relaxing in HSE06 led to another structure, with a move of 0.5 Å, so that has no value."], "note_on_the_runs": "A run of rough relaxations has up to four, with the time of all and the steps of the longest.", "run_times": ["rough r²SCAN relaxations of a search, in our DFT code, 59 runs (180 to 181 atoms): 166 to 2,770 s each on 4 vCPUs (AMD EPYC, Intel Xeon).", "relaxations with a learned potential, and not DFT, 2 runs (181 atoms): 8 s each on one shared H100.", "r²SCAN relaxation and single point, in our DFT code, 7 runs (180 to 181 atoms): 248 to 807 s each on 8 vCPUs (AMD EPYC, Intel Xeon).", "single points in HSE06, DD-PBE0, HISS, with the search for lower states, in our DFT code, 4 runs (181 atoms): 52 to 84 s each on one H100.", "HSE06 relaxation and single point, in our DFT code, 4 runs (181 atoms): 30 to 45 s each on one H100.", "r²SCAN force constants by finite differences, in our DFT code, 3 runs (181 atoms): 193 to 786 s each on 8 vCPUs (AMD EPYC, Intel Xeon).", "the molecule H₂ in each method, in our DFT code (2 atoms): 52 s on one H200.", "single point with r²SCAN, then GW, in our DFT code (180 atoms): 46 s on one H100.", "single point with r²SCAN, then the RPA, in our DFT code, 2 runs (181 atoms): 97 to 98 s each on one H100.", "rough r²SCAN relaxations of a search, in our DFT code (180 atoms): 13 s on one H200.", "r²SCAN relaxation and single point, in our DFT code (180 atoms): 11 s on one H200.", "single points in HSE06, DD-PBE0, HISS, with the search for lower states, in our DFT code (180 atoms): 37 s on one H200.", "HSE06 relaxation and single point, in our DFT code (180 atoms): 20 s on one H200.", "single points in r²SCAN, HSE06, DD-PBE0, HISS, with the search for lower states, in our DFT code (180 atoms): 137 s on one H200.", "single points in HSE06, with the search for lower states, in our DFT code (180 atoms): 36 s on one H200."]}